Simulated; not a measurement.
{"formula": "Ca2Mg3Ga4", "space_group": "Cmce", "property": "relaxed structure and formation energy", "method": {"name": "r²SCAN", "program": "dft", "known_error": "On alloys and other crystals with few anions or none in our tests, it missed measured formation enthalpies by 0.05 eV per atom and volumes by 1.5% on average. Its competing phases and elements may have used any of our builds. Put on one zero, their energies agreed within 0.13 meV per atom in nine of ten, but about one magnetic run in fifty ended in another state."}, "notes": ["A learned potential took the relaxation's first steps, and DFT finished it. No distortion of lower symmetry was looked for, except any that an order of spins or orbitals brings, so the crystal may be unstable against one.", "The hull is built from a list of measured and predicted phases of these elements, in the same method. Most of those were relaxed by a learned potential and then loosely by DFT, which in a few left the potential's cell as it was.", "The states at the Fermi level are averaged over about 0.1 eV.", "A label such as Mg1 counts that element's sites, in the structure's order.", "The formation energy is relative to fcc Ca, hcp Mg and α-Ga.", "Our list of phases has no other structure of this formula, so none was compared."], "values": {"formation_energy_eV_per_atom": -0.319, "energy_above_hull_meV_per_atom": 83, "cohesive_energy_eV_per_atom": 2.61, "band_gap_eV": 0.0, "states_at_fermi_level_per_eV_per_atom": 0.37, "unenhanced_sommerfeld_coefficient_mJ_per_K2_per_mol_of_atoms": 0.87, "density_g_per_cm3": 3.63, "volume_Å3_per_atom": 21.93, "magnetic_order": "none", "dimensions_of_bonding": 3, "is_polar": false, "nearest_neighbours_Å": {"Mg–Ga": 2.74, "Ca–Ga": 3.09}, "neighbours": {"Ca": "7 Ga at 3.09 to 3.47 Å, 5 Mg (1 at 3.41, 2 at 3.42 and 2 at 3.54 Å) and 3 Ca (1 at 3.62 and 2 at 3.76 Å)", "Mg1": "6 Ga (4 at 2.74 and 2 at 2.76 Å) and 6 Ca (2 at 3.41 and 4 at 3.54 Å) [icosahedron]", "Mg2": "5 Ga (2 at 2.80, 1 at 2.83 and 2 at 2.95 Å), 2 Mg at 3.04 Å and 2 Ca at 3.42 Å", "Ga1": "3 Mg (2 at 2.74 and 1 at 2.83 Å), 4 Ga (2 at 2.87 and 2 at 3.04 Å) and 4 Ca (2 at 3.09 and 2 at 3.47 Å)", "Ga2": "5 Mg (1 at 2.76, 2 at 2.80 and 2 at 2.95 Å), 2 Ga at 2.87 Å and 3 Ca (1 at 3.16 and 2 at 3.33 Å)"}, "lowest_mixture_of_other_formulas": [{"formula": "CaMg2Ga2", "space_group": "I4/mmm", "share_of_atoms": 0.833, "formation_energy_eV_per_atom": -0.363, "structure_is_from": "Alexandria"}, {"formula": "CaGa2", "space_group": "P6_3/mmc", "share_of_atoms": 0.167, "formation_energy_eV_per_atom": -0.601, "structure_is_from": "the Materials Project"}], "energy_above_that_mixture_meV_per_atom": 83}, "structure": {"cell": {"a": 6.088, "b": 17.202, "c": 7.539}, "sites": [["Ca", "8f", 0, 0.0949, 0.3964], ["Mg", "4a", 0, 0, 0], ["Mg", "8e", 0.25, 0.2609, 0.25], ["Ga", "8e", 0.25, 0.4257, 0.25], ["Ga", "8f", 0, 0.1607, 0.0052]], "relaxed_in": "r²SCAN", "before_relaxation": {"source": "a calculated one from the Alexandria database", "space_group": "Cmce", "cell": {"a": 6.136, "b": 17.289, "c": 7.641}, "sites": [["Ca", "8f", 0, 0.0964, 0.3971], ["Mg", "4a", 0, 0, 0], ["Mg", "8e", 0.25, 0.2615, 0.25], ["Ga", "8e", 0.25, 0.4268, 0.25], ["Ga", "8f", 0, 0.1621, 0.0089]]}}, "notes_on_the_results": {"notes": ["No moments survive from a start with parallel spins."]}, "run_times": {"relaxation_and_ground_state": ["The learned potential PET-MAD, first guess at the structure, which DFT may not use (18 atoms): 17 s on 4 vCPUs (AMD EPYC).", "r²SCAN single point, 2 runs (18 atoms): 21 s (96 k-points, light settings) and 61 s (24 k-points, spin-polarised) on 4 vCPUs (Intel Xeon).", "r²SCAN single point, 2 runs (18 atoms): 17 s (96 k-points, spin-polarised, light settings) and 21 s (216 k-points) on 16 vCPUs (Intel Xeon).", "r²SCAN relaxation, 2 runs (18 atoms): 18 s (120 k-points, 4 steps) and 20 s (216 k-points, 3 steps) on 16 vCPUs (Intel Xeon).", "r²SCAN single point with band energies (18 atoms, 144 k-points, bands at 116 k-points): 24 s on 16 vCPUs (Intel Xeon).", "Together these used 33 vCPU-minutes."]}}